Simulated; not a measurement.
{"formula": "Y2CoPt", "space_group": "Amm2", "property": "plasma frequency and Fermi velocity", "method": {"name": "r²SCAN", "program": "The DFT code and BoltzTraP2 26.3.1", "known_error": "In our tests on 28 metals, its plasma frequencies missed the measured ones by 13% in the median and were mostly too high, most of all in the magnets Fe and FeSn, at 1.7 and 2.6 times the measured."}, "notes": ["BoltzTraP2 interpolated the bands from 516 irreducible k-points. The sums over the Fermi surface are at 300 K, without spin–orbit coupling. The plasma frequency is Drude's, unscreened. All electrons are taken to have one mean free path λ, which isn't calculated. Correlations that make electrons heavier are left out.", "These are the figures of the magnetic order that is given, and can change much with that order.", "The remaining notes are on the crystal's structure and ground state.", "r²SCAN puts the magnetic metals Cr, Fe and Co too low in energy beside many of their compounds, so one that has been made can seem unstable, most of all where that element is among its competing phases.", "r²SCAN can give a metal moments that are too large, or that the real one lacks, and can choose the wrong order."], "values": {"plasma_frequency_eV": 2.68, "rms_fermi_velocity_1e5_m_per_s": 2.64, "resistivity_times_mean_free_path_1e-16_ohm_m2": 21.5, "lowest_plasma_frequency_eV": 1.86, "highest_plasma_frequency_eV": 3.47, "resistivity_times_mean_free_path_along_best_axis_1e-16_ohm_m2": 15.1, "resistivity_times_mean_free_path_along_worst_axis_1e-16_ohm_m2": 43.7}, "structure": {"cell": {"a": 4.107, "b": 3.907, "c": 10.906}, "sites": [["Y", "2a", 0, 0, 0], ["Y", "2b", 0.5, 0, 0.2845], ["Co", "2a", 0, 0, 0.7116], ["Pt", "2b", 0.5, 0, 0.5659]], "relaxed_in": "r²SCAN", "starting_structure": "a calculated one from the Alexandria database"}, "ground_state": {"method": "r²SCAN", "program": "dft", "energy_above_hull_meV_per_atom": 98, "magnetic_order": "antiferromagnetic"}, "notes_on_the_results": {"notes": ["The plasma frequency is 3.47 eV along a, 2.46 along b and 1.86 along c, with a root mean square of 2.68. On their own k-mesh, these sums have 0.86 states per eV and atom at the Fermi level.", "The resistivity times λ is 15.1 × 10⁻¹⁶ Ω m² along a, 19.8 along b and 43.7 along c, with a harmonic mean of 21.5."]}, "run_times": {"this_property": ["r²SCAN single point with band energies, 5 runs (8 atoms, 1,188 k-points, spin-polarised): from 37 s (bands at 82 k-points) to 58 s (bands at 320 k-points) on 16 vCPUs (AMD EPYC), summing to 4.0 min.", "BoltzTraP2, band interpolation and Boltzmann transport, 3 runs (8 atoms, 14 bands): from 3 s (82 irreducible k-points) to 5 s (516 irreducible k-points) on 4 vCPUs (AMD EPYC), summing to 11 s.", "Together these used 66 vCPU-minutes."]}}